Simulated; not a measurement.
{"formula": "Yb4As3", "space_group": "I-43d", "property": "relaxed structure and formation energy", "method": {"name": "r²SCAN+rVV10", "program": "our DFT code", "known_error": "On compounds with a large volume per atom in our tests, it missed measured formation enthalpies by 0.06 eV per atom and volumes by 1.7% on average. Its competing phases and elements may have used any of our builds. Put on one zero, their energies agreed within 0.13 meV per atom in nine of ten, but about one magnetic run in fifty ended in another state."}, "notes": ["A learned potential took the relaxation's first steps, and DFT finished it. No distortion of lower symmetry was looked for, except any that an order of spins or orbitals brings, so the crystal may be unstable against one.", "The values with spin–orbit coupling rest on a further run, with no atom moved and the spins started along c. All the others leave it out. In our tests on six compounds, our DFT code and VASP differed by 0.01 eV per atom on average in the coupling's effect on the formation energy.", "The hull is built from a list of measured and predicted phases of these elements, in the same method. Most of those were relaxed by a learned potential and then loosely by DFT, which in a few left the potential's cell as it was.", "The formation energy is relative to fcc Yb and grey As.", "Our list of phases has no other structure of this formula, so none was compared.", "r²SCAN binds trivalent Yb too weakly, by about 0.6 eV for each Yb atom beyond its usual error, and divalent YbCl₂ by 0.4, in our tests against measurement."], "caution": "Some of these results are doubtful; see the notes after them.", "structure": {"cell": {"a": 8.698}, "sites": [["Yb", "16c", 0.0684, 0.0684, 0.0684], ["As", "12a", 0.375, 0, 0.25]], "relaxed_in": "r²SCAN+rVV10", "before_relaxation": {"source": "a calculated one from the Materials Project", "space_group": "I-43d", "cell": {"a": 8.882}, "sites": [["Yb", "16c", 0.0719, 0.0719, 0.0719], ["As", "12a", 0.375, 0, 0.25]]}}, "values": {"formation_energy_eV_per_atom": -1.538, "energy_above_hull_meV_per_atom": 0, "cohesive_energy_eV_per_atom": 4.13, "band_gap_eV": 0.0, "states_at_fermi_level_per_eV_per_atom": null, "unenhanced_sommerfeld_coefficient_mJ_per_K2_per_mol_of_atoms": null, "density_g_per_cm3": 9.26, "volume_Å3_per_atom": 23.5, "magnetic_order": "ferromagnetic", "kind_of_order_is_decided_in_this_method": false, "net_moment_μB_per_formula_unit": 0.98, "formation_energy_with_spin_orbit_eV_per_atom": -1.549, "band_gap_with_spin_orbit_eV": 0.0, "states_at_fermi_level_with_spin_orbit_per_eV_per_atom": null, "dimensions_of_bonding": 3, "is_polar": false, "nearest_neighbours_Å": {"Yb–As": 2.88}, "neighbours": {"Yb": "6 As (3 at 2.88 and 3 at 3.16 Å) and 3 Yb at 3.38 Å [YbAs₆ octahedron, angles 80 to 107°]", "As": "8 Yb (4 at 2.88 and 4 at 3.16 Å)"}, "lowest_mixture_of_other_formulas": [{"formula": "Yb5As4", "space_group": "Cmce", "share_of_atoms": 0.771, "formation_energy_eV_per_atom": -1.519, "structure_is_by_analogy": true}, {"formula": "Yb5As3", "space_group": "P6_3/mcm", "share_of_atoms": 0.229, "formation_energy_eV_per_atom": -1.325, "structure_is_by_analogy": true}], "energy_above_that_mixture_meV_per_atom": -64}, "measured": ["Measured at an unlisted temperature, in space group R3c: a = 12.559 Å and c = 7.528 Å (Physik (Berlin) 318, 284, 2002; COD 1532359). The relaxed volume is 4.0% smaller. The relaxed crystal is more symmetric than the measured one: its cell's shape differs by strains of up to 1.4%, and its atoms are displaced by up to 0.08 Å.", "Measurements find no magnetic order, down to 0.045 K, for the crystal whose published structure has space group R3c (quoted by Fulde et al., arXiv:cond-mat/9504078, 1995).", "Measured: density 8.977 g/cm³ (anti-Th3P4 type, powder, X-ray density, Guinier X-ray diffraction).", "Measured: density 8.977 g/cm³ (anti-Th3P4 type, X-ray diffraction).", "Measured on Yb4As3 (R3c): volume 24.48 Å³/atom (diffraction)."], "notes_on_the_results": {"notes": ["Through its 6 As, Yb shares faces with 5 Yb, edges with 6 Yb, and corners with 15 Yb (Yb–As–Yb 132 to 160°).", "The relaxed crystal is itself among the listed phases, one from the Materials Project, and the Materials Project or the COD lists a sample in its space group.", "The magnetic order is undecided, since the lowest states are too close to rank with confidence. DFT often gives a metal weak moments that the real one lacks, so this one's may not be real.", "It has no gap, as the valence and conduction bands overlap, by at least 0.37 eV. r²SCAN puts ytterbium's filled 4f states too high, which often closes a gap, and then makes its magnetic order unreliable. In that functional the crystal's electrons nearly fill whole bands, so the real one may well be a semiconductor.", "Spin–orbit coupling takes its largest spin moment from 0.24 to 0.13 μB.", "Its moment on Yb probably comes from its 4f states lying too high, since divalent Yb has none.", "No value is given for the states at the Fermi level or the Sommerfeld coefficient, since the states vary too steeply with energy there for an average to describe them."]}, "run_times": {"relaxation_and_ground_state": ["The learned potential PET-MAD, first guess at the structure, which DFT may not use (14 atoms): 12 s on 4 vCPUs (AMD EPYC).", "Our DFT code, r²SCAN+rVV10 single point, 5 runs (14 atoms, spin-polarised): from 1.7 min (3×3×3 k-mesh) to 2.5 min (128 k-points, light settings) on 4 vCPUs (AMD EPYC), summing to 10 min.", "Our DFT code, r²SCAN+rVV10 single point, 7 runs (spin-polarised): from 88 s (28 atoms, 54 k-points, light settings) to 10 min (14 atoms, 5×5×5 k-mesh, light settings) on 16 vCPUs (AMD EPYC), summing to 33 min.", "Our DFT code, r²SCAN+rVV10 single point (14 atoms, 256 k-points, spin-polarised): 16 min on 32 vCPUs (AMD EPYC).", "Our DFT code, r²SCAN+rVV10 relaxation (14 atoms, 5×5×5 k-mesh, spin-polarised, 6 steps): 3.4 min on 16 vCPUs (AMD EPYC).", "Our DFT code, r²SCAN+rVV10 single point (14 atoms, 5×5×5 k-mesh, light settings): 14 s on 4 vCPUs (AMD EPYC).", "Our DFT code, r²SCAN+rVV10 single point, 12 runs (spin-polarised): from 18 s (14 atoms, 5×5×5 k-mesh, light settings) to 2.4 min (28 atoms, 128 k-points) on 16 vCPUs (AMD EPYC), summing to 16 min.", "Our DFT code, r²SCAN+rVV10 single point with band energies, with its SCF unconverged, 3 runs (14 atoms, 256 k-points, spin-polarised): from 7.0 min (bands at 12 k-points) to 9.3 min (bands at 47 k-points) on 16 vCPUs (AMD EPYC), summing to 25 min.", "Our DFT code, r²SCAN+rVV10 single point with band energies, 3 runs (14 atoms, 256 k-points, spin-polarised): from 17 min (bands at 14 k-points) to 20 min (bands at 47 k-points) on 16 vCPUs (AMD EPYC), summing to 54 min.", "Our DFT code, r²SCAN+rVV10 single point with density of states (14 atoms, 4×4×4 k-mesh, 8×8×8 k-mesh for the density of states, spin-polarised): 6.0 min on 16 vCPUs (AMD EPYC).", "Our DFT code, r²SCAN+rVV10+SOC single point with density of states (14 atoms, 4×4×4 k-mesh, 8×8×8 k-mesh for the density of states): 4.0 min on 16 vCPUs (AMD EPYC).", "Together these used 47 vCPU-hours."]}}